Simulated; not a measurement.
{"reaction": "ZnCl(NHtBu) → ZnCl + NHtBu", "what": "Loss of NHtBu from (tert-butylamido)chlorozinc as a radical, in the gas", "ligands": {"NHtBu": "tert-butylamido"}, "about": "Each species is calculated as one uncharged molecule in vacuum, in its lowest form found, whatever its form in a real solid, liquid or vapour. Molecules are chosen to fill series, and some have never been made.", "series": ["Loss of NHtBu from MCl(NHtBu) as a radical, in the gas", "Loss of X from ZnClX as a radical, in the gas", "Loss of NHtBu from Zn(NHtBu)Z as a radical, in the gas"], "method": {"program": "The DFT code, in Gaussian basis sets, with all electrons and scalar relativity (X2C).", "structures": "Shapes, conformers and spins were searched with the learned potential OrbMol-v2. The lowest few of each spin were then relaxed in PBE0-D3(BJ), which also gave the harmonic vibrations. That used x2c-TZVPPall on C and H, and the energies' basis on other atoms.", "energies": "Single points on those structures, each with a search for lower electronic states, in x2c-TZVPPall (quadruple zeta from K on) with added diffuse functions, and with no counterpoise correction. Open shells are unrestricted, and so is a singlet where that lowers it. Each species has the spin that is lowest in ωB97M-V, which is the main method. ωB97M(2) is a double hybrid.", "CCSD(T)": "On restricted Hartree–Fock orbitals, in x2c-TZVPPall, plus MP2's change on going to x2c-QZVPPall with added diffuse functions. Hf to Hg instead have cc-pwCVTZ-PP and cc-pwCVQZ-PP, with core potentials. The valence is correlated, with any shells just under it, and the rest is frozen. It isn't extrapolated to a complete basis.", "thermal_terms": "An ideal gas at 1 bar, of rigid rotors with PBE0-D3(BJ)'s unscaled harmonic vibrations. The entropy of modes under about 100 cm⁻¹ is damped by Grimme's formula. Only one conformer counts, so entropies and free energies of floppy molecules are rough. All the methods share these terms, and the spin–orbit shift.", "charges_and_bond_orders": "Intrinsic charges and spin populations come from the DFT code's own form of intrinsic atomic orbitals, and bond orders are Wiberg–Mayer indices in similar orbitals.", "spin_orbit_coupling": "Only degenerate radicals' first-order lowering is counted, from their PBE0 orbitals, or for a free atom from the DFT code's built-in PBE atom."}, "check_against_measurements": "This reaction counts as unchecked, as the check had too few cases like it. On 36 measured main-group bond enthalpies (nearly all to H, halogens or alkyls, and none of them to Ga or In), ωB97M-V is off by a mean of 10 kJ/mol (3.1%), and passes the marks that were set beforehand.", "check_of_the_search": "Of 139 random reactions that were searched again, with 2.5 times the effort and other random starts, 0 of 263 species and 2 of 32 saddles came out over 4 kJ/mol lower. The largest fall in a barrier was 41 kJ/mol (13%). The reaction enthalpies moved by a mean of 0.1 kJ/mol (0.04%). That leaves out 1 whose repeat hadn't ended.", "products_less_reactants": {"enthalpy_at_298_K_kJ_per_mol": {"ωB97M-V": 317.6, "PBE0-D3(BJ)": 302.3, "r²SCAN-D4": 299.2, "ωB97M(2)": 327.1, "CCSD(T)": 339.7}, "agreement": "The 5 values agree on its sign. They span 40 kJ/mol, or 13% of ωB97M-V's.", "its_parts_kJ_per_mol": {"ωB97M-V electronic energy": 326.3, "spin–orbit shift": 0.0, "PBE0-D3(BJ) zero-point energy": -10.1, "heating to 298 K": 1.4}, "PBE0-D3(BJ)_entropy_at_298_K_J_per_mol_K": 163, "ωB97M-V_Gibbs_energy_at_1_bar_kJ_per_mol": {"298 K": 269, "500 K": 234, "700 K": 199}, "D3(BJ)_dispersion's_part_of_PBE0's_value_kJ_per_mol": 9.6}, "the_broken_bond_in_PBE0-D3(BJ)": {"ligand": "NHtBu", "distances_Å": {"Zn–N": 1.796}, "bond_order": 0.58, "relaxed_force_constant_N_per_m": 300, "ligand's_intrinsic_charge_e": -0.64, "ligand's_Bader_charge_e": -0.49, "electronic_energy_to_part_the_unrelaxed_fragments_kJ_per_mol": 317, "their_relaxation_afterwards_kJ_per_mol": {"the rest": -3, "the ligand": -5}}, "ceilings_on_the_rate": {"method": "A rough ceiling, as no path was searched: the equilibrium constant, times the rate at which the two products would rejoin if every collision of hard spheres 5 Å across did so, and at most kT/h. A barrier to rejoining, a change of spin or the need to line up makes the real rate lower, perhaps by powers of ten. It's the forward rate alone, in the high-pressure limit, so a small molecule at a reactor's pressure can be far slower, and a surface far faster. The rates aren't checked against measurements, and an error of 10 kJ/mol changes one 8-fold at 300 °C. The methods share their entropies, whose error can be tenfold too, and isn't in the spread.", "200 °C": {"log10_of_the_rate_per_s": {"ωB97M-V": -16.6, "PBE0-D3(BJ)": -14.9, "r²SCAN-D4": -14.6, "ωB97M(2)": -17.6, "CCSD(T)": -19.0}, "spread_across_methods_in_powers_of_ten": 4.5, "in_ωB97M-V": {"set_by": "the products' parting", "ΔH_kJ_per_mol": 317, "log10_of_the_prefactor_of_exp(−ΔH/RT)_per_s": 18.4}}, "300 °C": {"log10_of_the_rate_per_s": {"ωB97M-V": -10.4, "PBE0-D3(BJ)": -9.0, "r²SCAN-D4": -8.8, "ωB97M(2)": -11.3, "CCSD(T)": -12.5}, "spread_across_methods_in_powers_of_ten": 3.7, "in_ωB97M-V": {"set_by": "the products' parting", "ΔH_kJ_per_mol": 316, "log10_of_the_prefactor_of_exp(−ΔH/RT)_per_s": 18.3}}, "400 °C": {"log10_of_the_rate_per_s": {"ωB97M-V": -6.1, "PBE0-D3(BJ)": -4.9, "r²SCAN-D4": -4.7, "ωB97M(2)": -6.9, "CCSD(T)": -7.8}, "spread_across_methods_in_powers_of_ten": 3.1, "in_ωB97M-V": {"set_by": "the products' parting", "ΔH_kJ_per_mol": 315, "log10_of_the_prefactor_of_exp(−ΔH/RT)_per_s": 18.3}}}, "species": [{"species": "ZnCl(NHtBu)", "name": "(tert-butylamido)chlorozinc", "formula": "C4H10ClNZn", "spin": "singlet", "starts_relaxed": {"by the learned potential": 32, "by DFT, until clearly higher": 1}, "in_PBE0-D3(BJ)": {"bonds_to_the_centre": [{"ligand": "Cl", "count": 1, "distances_Å": {"Zn–Cl": 2.076}, "bond_order": 0.48, "relaxed_force_constant_N_per_m": 257, "ligand's_intrinsic_charge_e": -0.69}, {"ligand": "NHtBu", "count": 1, "distances_Å": {"Zn–N": 1.796}, "bond_order": 0.58, "relaxed_force_constant_N_per_m": 300, "ligand's_intrinsic_charge_e": -0.64}], "angles_degrees": {"Cl–Zn–N": [176]}, "centre's_charge_e": {"intrinsic": 1.33, "Bader": 1.08}, "dipole_moment_D": 2.66, "highest_filled_level_eV": -6.59, "orbital_gap_eV": 5.75, "zero_point_energy_kJ_per_mol": 364.2, "entropy_at_298_K_J_per_mol_K": 413, "strongest_harmonic_infrared_bands_[cm⁻¹,km/mol]": [[496, 34], [1256, 104], [3017, 34], [3116, 83], [3133, 53]], "atoms_Å": "Zn 0.000 0.000 0.000; Cl -0.617 1.983 0.010; C 2.163 -3.390 0.724; C 1.041 -2.429 1.114; C 1.557 -1.444 2.153; C -0.128 -3.222 1.699; N 0.639 -1.678 -0.069; H 2.500 -3.976 1.581; H 1.818 -4.087 -0.044; H 3.012 -2.836 0.321; H 0.762 -0.756 2.469; H 2.386 -0.858 1.750; H 1.906 -1.960 3.048; H -0.528 -3.916 0.956; H 0.178 -3.804 2.572; H -0.934 -2.548 1.998; H 0.288 -2.282 -0.797"}}, {"species": "ZnCl", "name": "zinc monochloride", "formula": "ClZn", "spin": "doublet", "⟨S²⟩_in_ωB97M-V": 0.753, "starts_relaxed": {"by the learned potential": 8, "by DFT, until clearly higher": 1}, "in_PBE0-D3(BJ)": {"bonds_to_the_centre": [{"ligand": "Cl", "count": 1, "distances_Å": {"Zn–Cl": 2.141}, "bond_order": 0.5, "relaxed_force_constant_N_per_m": 191, "ligand's_intrinsic_charge_e": -0.76}], "centre's_charge_e": {"intrinsic": 0.76, "Bader": 0.58}, "centre's_intrinsic_spin_population": 0.76, "dipole_moment_D": 2.68, "highest_filled_level_eV": -6.67, "orbital_gap_eV": 3.07, "zero_point_energy_kJ_per_mol": 2.2, "entropy_at_298_K_J_per_mol_K": 244, "strongest_harmonic_infrared_bands_[cm⁻¹,km/mol]": [[376, 42]], "atoms_Å": "Zn 0.000 0.000 0.000; Cl 0.016 0.738 2.009"}}, {"species": "NHtBu", "name": "tert-butylaminyl radical", "formula": "C4H10N", "smiles": "CC(C)(C)[NH]", "spin": "doublet", "⟨S²⟩_in_ωB97M-V": 0.754}], "run_times": ["search over shapes, conformers and spins, with the learned potential OrbMol-v2, 3 runs (2 to 17 atoms): 15 to 61 s each on 4 vCPUs (AMD EPYC).", "PBE0-D3(BJ) relaxations and vibrations, in the DFT code (17 atoms): 142 s on 8 vCPUs (AMD EPYC).", "single points in four functionals, with PBE0's charges and bond orders, in the DFT code (17 atoms): 120 s on 8 vCPUs (AMD EPYC).", "PBE0-D3(BJ) relaxations and vibrations, in the DFT code, 2 runs (2 to 15 atoms): 14 to 48 s each on 4 vCPUs (AMD EPYC).", "single points in four functionals, with PBE0's charges and bond orders, in the DFT code, 2 runs (2 to 15 atoms): 10 to 65 s each on 4 vCPUs (AMD EPYC).", "CCSD(T) in a triple-zeta basis, and MP2 in a quadruple-zeta one, in the DFT code, 2 runs (15 to 17 atoms): 133 to 459 s each on 16 vCPUs (AMD EPYC).", "CCSD(T) in a triple-zeta basis, and MP2 in a quadruple-zeta one, in the DFT code (2 atoms): 9 s on 4 vCPUs (AMD EPYC).", "PBE0-D3(BJ) single points of the two unrelaxed fragments, in the DFT code (15 atoms): 13 s on 4 vCPUs (AMD EPYC)."]}